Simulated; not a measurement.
{"formula": "NaGeO(AsO4)", "space_group": "C2/c", "property": "band gap", "method": {"name": "HSE06, without phonons or spin–orbit coupling, but for the values that name the coupling", "program": "dft", "known_error": "In our tests on crystals other than halides to which it gave 4 to 6 eV, HSE06 missed 14 measured band gaps by 0.4 eV on average, nearly always too narrow, and 28 edges of absorption by as much, either way."}, "notes": ["HSE06's band edges were sought on its k-mesh, at points where the ground state's bands lie at or near their edges, and where its own levels pointed to a narrower gap. So a place that symmetry doesn't fix is usually taken from those bands, and is only rough.", "Coordinates of k are in the reciprocal axes of the conventional cell."], "structure": {"cell": {"a": 6.572, "b": 8.673, "c": 6.771, "beta": 113.42}, "sites": [["Na", "4e", 0, 0.3285, 0.25], ["Ge", "4a", 0, 0, 0], ["As", "4e", 0, 0.6847, 0.25], ["O", "4e", 0, 0.0683, 0.25], ["O", "8f", 0.1076, 0.2045, 0.6095], ["O", "8f", 0.191, 0.4335, 0.9259]], "relaxed_in": "r²SCAN", "starting_structure": "a calculated one from the Alexandria database"}, "values": {"band_gap_eV": 4.35, "gap_type": "indirect", "valence_top_at": "near k = (0.35, 0.01, −0.2)", "conduction_bottom_at": "Γ", "least_direct_gap_eV": 4.39, "least_direct_gap_at": "Γ", "band_gap_with_spin_orbit_eV": 4.35}, "ground_state": {"method": "r²SCAN", "program": "dft", "energy_above_hull_meV_per_atom": 0, "band_gap_eV": 3.14, "magnetic_order": "none"}, "notes_on_the_results": {"notes": ["Spin–orbit coupling doesn't change the gap in r²SCAN on this structure, and so is taken not to change HSE06's."]}, "run_times": {"this_property": ["HSE06 single point with band energies (16 atoms, 30 k-points, bands at 5 k-points): 11 s on 16 vCPUs (AMD EPYC).", "r²SCAN+SOC single point with band energies (16 atoms, 63 k-points, with a search for the band edges over many further k-points): 11 s on 16 vCPUs (AMD EPYC).", "Together these used 5.9 vCPU-minutes.", "Of these, the runs added for a study of the band edges with spin–orbit coupling (methods run: r²SCAN+SOC) used 2.9 vCPU-minutes.", "A calculation may also rest on runs that weren't added for it."]}}